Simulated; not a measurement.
{"formula": "Zr3Al", "space_group": "Pm-3m", "property": "the elastic constants, and the bulk, shear and Young's moduli", "method": {"name": "small strains, starting from the crystal as relaxed in LAK", "program": "VASP 6.6.1", "run_in": "LAK", "as_run": ["VASP strained the relaxed crystal, in LAK."], "in_general": "The cell is strained slightly along each independent direction, its atoms are relaxed, and the elastic constants are read from the stresses, in the ground state's own method and magnetic order. The moduli are Hill's means for a dense polycrystal at 0 K. They say how a perfect crystal gives at first, and nothing of when it yields or breaks. Our DFT code, VASP or ABINIT gives the forces and stresses, and our own scripts fit the constants to them. Outside our DFT code they also relax the atoms, and they correct VASP's stress for its cutoff."}, "notes": ["VASP strained the relaxed crystal, in LAK."], "structure": {"cell": {"a": 4.453}, "sites": [["Zr", "3c", 0, 0.5, 0.5], ["Al", "1a", 0, 0, 0]], "relaxed_in": "LAK", "starting_structure": "a calculated one from the Materials Project"}, "values": {"bulk_modulus_in_GPa": 92, "shear_modulus_in_GPa": 51, "Young's_modulus_in_GPa": 130}, "notes_on_the_results": {"notes": ["Elastic constants in GPa (atoms relaxed under strains of about 2%, averaged over magnetic domains): C₁₁ = 133, C₁₂ = 71.3, C₄₄ = 72.1.", "A polycrystal, by Hill's mean: bulk modulus 92.0 GPa, shear modulus 51.4 GPa, Young's modulus 130 GPa, Poisson's ratio 0.26."]}, "run_times": {"this_calculation": ["The learned potential PET-OMat, finite-difference Hessian to precondition DFT's relaxation, 5 runs (8 atoms): 1 s each on 4 vCPUs (AMD EPYC), summing to 5 s.", "VASP, LAK relaxation in a fixed cell for the elastic constants, 5 runs (8 atoms, 1,800 k-points, spin-polarised, 1 step): 6.0 to 39 min each on 32 vCPUs, summing to 93 min.", "Together these used 50 vCPU-hours."]}}